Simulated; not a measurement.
{"formula": "CaSc2I6", "space_group": "P-1", "property": "band gap", "method": {"name": "HSE06, without phonons or spin–orbit coupling, but for the values that name the coupling", "program": "dft", "known_error": "We have no test on such magnets, and in our tests on 44 magnetic insulators of 3d metals HSE06 missed the measured gap by 0.7 eV on average."}, "notes": ["Whether the gap is direct is judged in the zone of the magnetic cell, which is twice as large as the crystal's primitive cell and folds its bands.", "That is with the moments along c, and is only an estimate, since a magnet's band edges may be other states in the two methods.", "The remaining notes are on the crystal's structure and ground state.", "r²SCAN+rVV10 can choose the wrong magnetic order, or give one to a crystal that really has none."], "caution": "The crystal's structure or ground state is in some doubt; see the notes after the results.", "structure": {"cell": {"a": 8.209, "b": 8.37, "c": 10.881, "alpha": 111.14, "beta": 99.86, "gamma": 105.04}, "sites": [["Ca", "2i", 0.0028, 0.2553, 0.0054], ["Sc", "2i", 0.3637, 0.2392, 0.3568], ["Sc", "2i", 0.3754, 0.7794, 0.3721], ["I", "2i", 0.0745, 0.9152, 0.3161], ["I", "2i", 0.0905, 0.4254, 0.322], ["I", "2i", 0.2945, 0.0937, 0.0447], ["I", "2i", 0.2959, 0.5987, 0.0471], ["I", "2i", 0.3643, 0.9266, 0.6542], ["I", "2i", 0.3807, 0.4265, 0.6434]], "relaxed_in": "r²SCAN+rVV10", "starting_structure": "a calculated one from the Alexandria database"}, "values": {"band_gap_eV": 0.97, "gap_type": "indirect", "least_direct_gap_eV": 1.01, "band_gap_with_spin_orbit_eV": 0.97, "sizes_of_the_largest_moments_within_atomic_spheres_μB": {"Sc": 0.63}}, "ground_state": {"method": "r²SCAN+rVV10", "program": "dft", "energy_above_hull_meV_per_atom": 12, "band_gap_eV": 0.55, "band_gap_with_spin_orbit_eV": 0.55, "magnetic_order": "antiferromagnetic"}, "notes_on_the_results": {"notes": ["Spin–orbit coupling doesn't change the gap in r²SCAN+rVV10 on this structure, and so is taken not to change HSE06's.", "The remaining notes are on the crystal's structure and ground state.", "The crystal's relaxation began in space group C2/m with 9 atoms in the primitive cell, and didn't keep that symmetry.", "The pattern of the opposed spins is in doubt, since the order that was lowest in rougher runs seems to lack a change of structure by which the ground state gained.", "Against the structure on which the magnetic orders were first compared, the lowest one's relaxation strains the crystal by up to 1.8% and shifts atoms by up to 0.28 Å."]}, "run_times": {"this_property": ["HSE06 single point with band energies (36 atoms, 4 k-points, bands at 3 k-points, spin-polarised): 3.3 min on 32 vCPUs (Intel Xeon)."]}}